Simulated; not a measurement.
{"formula": "Ti3MnRh4", "space_group": "P4/mmm", "property": "magnetic moments under pressure", "method": {"name": "r²SCAN, from cells of slightly less and more volume with the shape and atoms relaxed, at 0 K", "program": "dft", "known_error": "In our tests of r²SCAN on three strongly magnetic metals, the net moment's fall with pressure was within 12% of the measured one in two of them, but three times too small in YFe₂, and in 29 crystals whose d ln m/d ln V was 1 or more, another meta-GGA found no magnetic order in half, and typically differed by a factor of two in the rest."}, "notes": ["The remaining notes are on the crystal's structure and ground state.", "r²SCAN can give a metal moments that are too large, or that the real one lacks, and can choose the wrong order."], "caution": "The crystal's structure or ground state is in some doubt; see the notes after the results.", "structure": {"cell": {"a": 4.214, "c": 6.558}, "sites": [["Ti", "1a", 0, 0, 0], ["Ti", "1b", 0, 0, 0.5], ["Ti", "1c", 0.5, 0.5, 0], ["Mn", "1d", 0.5, 0.5, 0.5], ["Rh", "4i", 0, 0.5, 0.2457]], "relaxed_in": "r²SCAN", "starting_structure": "a calculated one from the Alexandria database"}, "values": {"log_moment_slope_with_log_volume": 0.37, "hydrostatic_bulk_modulus_GPa": 196}, "ground_state": {"method": "r²SCAN", "program": "dft", "energy_above_hull_meV_per_atom": 24, "magnetic_order": "antiferromagnetic", "kind_of_order_is_decided_in_this_method": false}, "notes_on_the_results": {"notes": ["With 2% less and more volume (steps of 0.02 in ln V), and the shape and atoms relaxed, in the same magnetic order, the pressure changes by +4.11 and −3.74 GPa, which is a bulk modulus of 196 GPa. Each 1% of volume changes a by 0.34% and c by 0.31%.", "The integral of the spin density's size, which is 0.68 μB per atom, changes by −0.76% when squeezed and by +0.71% when stretched, so d ln m/d ln V is 0.37.", "The remaining notes are on the crystal's structure and ground state.", "The magnetic order is undecided, since the lowest states are too close to rank with confidence."]}, "run_times": {"this_property": ["r²SCAN relaxation in a fixed cell, 7 runs (16 atoms, 392 k-points, spin-polarised): from 21 s (1 step) to 84 s (3 steps) on 16 vCPUs, summing to 6.0 min."]}}